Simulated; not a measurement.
{"formula": "Na2BaOS", "space_group": "Cmcm", "property": "refractive index and optical absorption", "method": {"name": "r²SCAN by independent particles, moved to HSE06's gap, without excitons, local fields, phonons or spin–orbit coupling", "program": "dft", "known_error": "In our tests on 54 crystals with direct gaps over 1.2 eV, it missed the refractive index measured below the gap by 3% on average, while Abbe numbers were about a quarter too high, and absorption near the edge was often only half the measured."}, "notes": ["The onsets share the error of HSE06's gap. In our tests on 150 semiconductors to which it gave 1 to 4 eV, HSE06 missed the measured gap by 0.3 eV on average, and was up to about 1 eV too narrow in ionic ones.", "The remaining notes are on the crystal's structure and ground state.", "The gap in r²SCAN is typically 20 to 30% too narrow, by our tests."], "values": {"refractive_index_at_long_wavelengths": 1.93, "electronic_permittivity": 3.74, "refractive_index_at_589_nm": 2.0, "refractive_index_at_589_nm_by_polarisation": {"along a": 2.01, "along b": 1.99, "along c": 2.0}, "birefringence_at_long_wavelengths": 0.015, "birefringence_at_589_nm": 0.017, "abbe_number": 20, "onset_of_direct_absorption_at_1_per_μm_eV": 3.74, "onset_above_band_gap_eV": 0.1, "onset_of_direct_absorption_at_10_per_μm_eV": 4.69, "direct_absorption_at_589_nm_per_μm": 0, "efficiency_of_an_ideal_solar_cell_0.5_μm_thick_by_direct_absorption_percent": 0.4}, "structure": {"cell": {"a": 3.973, "b": 13.227, "c": 7.89}, "sites": [["Na", "8f", 0, 0.1652, 0.0572], ["Ba", "4c", 0, 0.4622, 0.25], ["O", "4a", 0, 0, 0], ["S", "4c", 0, 0.743, 0.25]], "relaxed_in": "r²SCAN", "starting_structure": "a calculated one from the Alexandria database"}, "ground_state": {"method": "r²SCAN", "program": "dft", "energy_above_hull_meV_per_atom": 57, "magnetic_order": "none"}, "notes_on_the_results": {"notes": ["Every transition is moved up by 0.50 eV, which makes the least direct gap 3.66 eV, as in HSE06. That is also its band gap, to within 0.02 eV.", "The transition across r²SCAN's least direct gap, at Γ, is allowed: its Kane energy 2|p|²/m is 1.62 eV, as a mean over polarisations (4.9 along a, 0.00 along b and 0.00 along c).", "Some polarisation reaches 1 per μm at 3.68 eV, and at 4.13 eV all of them do, a spread of 0.46 eV. By axis, it is first reached at 3.68 eV along a, 4.04 eV along b and 4.13 eV along c.", "Up to 11 eV, the mean ε₂, smoothed by 0.1 eV, has a peak of 6.1 at 6.6 eV."]}, "run_times": {"this_property": ["HSE06 single point with band energies (10 atoms, 45 k-points, bands at 4 k-points): 9 s on 16 vCPUs (Intel Xeon).", "r²SCAN single point with independent-particle optics (10 atoms, 96 k-points, 90 bands, k·p interpolation between the k-points): 70 s on 4 vCPUs (Intel Xeon).", "r²SCAN single point with independent-particle optics (10 atoms, 96 k-points, 1 k-point for the optics, 29 empty bands): 18 s on 4 vCPUs (Intel Xeon).", "Together these used 8.3 vCPU-minutes."]}}